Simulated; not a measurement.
{"formula": "HfB2", "space_group": "P6/mmm", "property": "phonon-limited electrical resistivity", "method": {"name": "Harmonic phonons and their coupling to the electrons by linear response in r²SCAN, without spin–orbit coupling, and then the Boltzmann equation, whose result our own script scales to the converged plasma energy", "program": "dft", "known_error": "In our tests it gave 0.35 to 1.6 times the measured resistivities of 37 compounds, and typically 0.85 times."}, "notes": ["The mesh of phonons stands for a supercell 13 Å wide. The electrons' smearing of 0.4 eV, with which the phonons were calculated, can hide a weak charge-density wave. For the sums over the Fermi surface, the phonons and their coupling were interpolated onto a much denser mesh.", "The resistivity that is given without an axis is the inverse of the conductivity's mean over directions, the mean free path is a mean too, and the plasma energy a root mean square.", "The wire is a square one along the best of three directions at right angles, whose walls scatter every electron diffusely. Wires in other directions may differ: in our two tests on cubic metals, they gave up to 7% more in NiAl, and about twice as much in ReO₃.", "In our tests on 20 superconductors, λ in r²SCAN was typically 1.5 times the value inferred from experiment."], "values": {"resistivity_300K_microohm_cm": 5.1, "resistivity_by_axis_300K_microohm_cm": {"a": 4.8, "c": 5.8}, "resistivity_rise_300K_percent_per_K": 0.5, "resistivity_77K_microohm_cm": 0.42, "resistivity_of_8nm_wire_along_best_of_three_axes_300K_microohm_cm": 28, "current_weighted_mean_free_path_300K_nm": 46, "drude_lifetime_300K_fs": 41, "electronic_thermal_conductivity_by_wiedemann_franz_300K_W_per_m_K": 140, "plasma_energy_eV": 4.8, "plasma_energy_by_axis_eV": {"a": 4.9, "c": 4.7}, "root_mean_square_fermi_speed_1e6_m_per_s": 1.02, "states_of_both_spins_at_fermi_level_per_eV_per_atom": 0.08, "electron_phonon_coupling_lambda": 0.14, "transport_electron_phonon_coupling": 0.14, "phonon_energy_below_which_half_of_the_transport_coupling_lies_meV": 26, "phonon_energy_below_which_half_of_the_resistivity_at_77K_lies_meV": 21}, "measured": ["Measured: resistivity 10 μΩ cm.", "Measured: resistivity 11 μΩ cm.", "Measured: resistivity 10.6 μΩ cm (298 K, probably sintered sample).", "Measured: resistivity 8.8 μΩ cm (hexagonal, 298 K).", "Measured: resistivity 9.09 μΩ cm."], "structure": {"cell": {"a": 3.136, "c": 3.479}, "sites": [["Hf", "1a", 0, 0, 0], ["B", "2d", "1/3", "2/3", 0.5]], "relaxed_in": "r²SCAN", "starting_structure": "a measured one from the Crystallography Open Database"}, "ground_state": {"method": "r²SCAN", "program": "dft", "energy_above_hull_meV_per_atom": 0, "magnetic_order": "none"}, "notes_on_the_results": {"notes": ["In μΩ cm, the resistivity is 1207 times the transport coupling, λ_tr, over the square of the plasma energy in eV, times 0.73 for how fully 300 K excites the phonons, and times 0.96 for the rest: the current favours the states that scatter least, and the bands change within kT of the Fermi level. The rise with temperature and the value at 77 K are by Ziman's formula, which at 77 K lay 10 to 80% above the full Boltzmann equation in our tests.", "The mean free path isn't scaled to the converged plasma energy, and its convergence with the mesh for the Fermi surface wasn't checked. With an eighth of the points on the mesh for the Fermi surface, the resistivity comes out 11% lower, and changes by up to 11% along single directions, and the wire's differs by 14%. That is usually mostly the coarser mesh's own error, and no error bar. The full mesh's density of states is within 3% of the converged one. The phonons' own mesh wasn't refined."]}, "run_times": {"this_property": ["r²SCAN single point (3 atoms, 448 k-points): 5 s on 4 vCPUs (AMD EPYC).", "r²SCAN relaxation, 2 runs (3 atoms): 8 s (1,584 k-points, 5 steps) and 12 s (8,379 k-points, 4 steps) on 4 vCPUs (AMD EPYC).", "r²SCAN DFPT electron–phonon coupling with its ground state, Boltzmann resistivity and Eliashberg equations (3 atoms, 12×12×12 k-mesh, 4×4×4 q-mesh, 32×32×32 fine k- and q-mesh): 20 min on 16 vCPUs (AMD EPYC).", "Together these used 5.5 vCPU-hours."]}}